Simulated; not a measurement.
{"property": "adsorption energy", "adsorbate": "Si(OEt)4", "adsorbate_name": "tetraethoxysilane", "adsorbate_formula": "C8H20O4Si", "surface": "amorphous SiO₂ with 4.1 OH per nm²", "series": ["Adsorption of the compounds SiX4 on amorphous SiO₂ with 4.1 OH per nm², changing the ligands", "Adsorption of Si(OEt)4 on hydroxylated amorphous oxides, changing the oxide", "Adsorption of Si(OEt)4 on hydroxylated SiO₂, changing its form and face", "Adsorption of Si(OEt)4 on the metals, nitrides and oxides that meet in selective deposition, changing the surface", "Adsorption of Si(OEt)4 on amorphous SiO₂, changing how the surface is ended"], "definition": "The energy of the slab with one adsorbate, less those of the relaxed clean slab and the free adsorbate, so that a negative one means binding. It has no zero-point, thermal or spin–orbit term.", "method": "Plane-wave PAW DFT, with a dipole correction and Gaussian smearing of 0.01 eV, extrapolated to none. r²SCAN+rVV10 relaxed the slabs at a cutoff of 570 eV with the Γ point. rev-vdW-DF2, RPBE-D3, HSE06-D3 and ωB97M-V are self-consistent single points on those structures, at 510 eV (570 for ωB97M-V). D3 is the dftd3 library's, with zero damping for RPBE and Becke–Johnson damping for HSE06. The free adsorbate is in a box, at Γ, relaxed from a conformer that the learned potential OrbMol chose. The DFT code's cutoffs are the middle of a smooth edge, and its single points have its search for lower electronic states. The slab's runs have no spin, and that with the adsorbate was tested for a magnetic state.", "slab": "The slab was cut from a glass that the learned potential PET-MAD-S 1.6 quenched from the melt, and that r²SCAN+rVV10 relaxed to zero stress. Its lower part is held, and the cut bonds there are capped with H or OH. That potential chose which silanols to condense, and annealed the top, and r²SCAN+rVV10 then chose among several forms. Its cell has 60 O, 29 Si and 12 H, and one adsorbate on one side, which is 0.69 per nm².", "search": "The learned potential PET-MAD with D3 and another learned potential proposed poses from 240 starts and 48 further moves. DFT took a few steps in 10 trials, and went on to relax 2. The search was for the whole molecule, and didn't look for its reactions, whose products may lie much lower. Starts were put in contact, so a barrier may lie between the gas and a structure here.", "known_errors": "Against 14 measured energies of small molecules on hydroxylated silica, r²SCAN+rVV10 failed our check. It missed them by 0.51 eV on average (95% of their mean), mostly binding too strongly, and changes between like cases by 0.30 eV (326%). The other methods' errors in the energies were 83% in rev-vdW-DF2, 78% in RPBE-D3, 101% in HSE06-D3 and 93% in ωB97M-V. All but one of those cases set a powder against the best site of a small patch of glass, which has deep hollows and strained Si. They leave out additions across a Si–O bond, by a rule made after the first results. On quartz, the one crystal, r²SCAN+rVV10's error was 5%. None of those adsorbates had Si. In 76 adsorptions of molecules on silicon and, less often, its oxide and nitride, mostly weak ones, the mean differences from our values corrected to CCSD(T) were 8% (0.05 eV) for r²SCAN+rVV10, 10% for rev-vdW-DF2, 12% for ωB97M-V, 15% for RPBE-D3 and 17% for HSE06-D3. In 70 random cases, two searches that were at least as thorough as this one differed by over 0.05 eV in five (by up to 1.2 eV, or about 50%), and in a sixth only one of them found a minimum with the molecule whole. So a lower structure is missed in a few per cent or more. In 25 cases, 1.3 to 2 times the area moved the energy by 0.02 eV on average (1%), and 0.19 at most. In 27 cases on nine crystalline faces, a slab half as thick again moved it by 0.01 eV on average (1%) and 0.08 at most, but on rutile TiO₂(110) the thickness moved it by up to 0.3 eV (12%). ", "notes": ["This is one patch of 1.5 nm² of one glass, whose sites differ from each other and from other patches'. It has strained small rings, and hollows about 5 Å deep.", "The energies here count from a higher, metastable form."], "adsorption_energy_eV": {"r²SCAN+rVV10": -1.52, "rev-vdW-DF2": -1.45, "RPBE-D3": -1.46, "HSE06-D3": -1.63, "ωB97M-V": -1.55}, "agreement": "The 5 functionals agree on the sign. They span 0.18 eV, or 12% of r²SCAN+rVV10's value.", "log10_of_the_desorption_rate_per_s": {"about": "Only an estimate, which takes the binding energy for the barrier. Its prefactor of 1e16 per second is assumed, and could be off by two or three powers of ten. Each 0.1 eV of error in the energy is about another, and r²SCAN+rVV10 mostly binds too strongly, so the true rate is probably higher, and may lie outside the range. A reaction may come first.", "150 °C": {"r²SCAN+rVV10": -2, "range_over_the_functionals": [-3, -1]}, "300 °C": {"r²SCAN+rVV10": 3, "range_over_the_functionals": [2, 3]}}, "in_r²SCAN+rVV10": {"geometry": {"about": "A bond here is a distance within 0.4 Å of the sum of two covalent radii, or 0.3 Å with H.", "binding": "No atom of it is within bonding distance of the surface. It accepts 2 hydrogen bonds.", "hydrogen_bonds_ang": [{"surface O–H···O": 1.62}, {"surface O–H···O": 1.73}], "height_of_its_lowest_C_over_the_outermost_O_ang": -1.64, "its_most_changed_bonds_free_and_adsorbed_ang": {"C–O": [[1.427, 1.448], [1.427, 1.447], [1.427, 1.444], [1.427, 1.438]], "Si–O": [[1.625, 1.639], [1.625, 1.614], [1.625, 1.636], [1.625, 1.619]]}, "largest_move_in_the_slab_but_for_H_ang": {"O": 0.19}, "shortest_distance_to_its_periodic_images_ang": 4.63}, "parts_of_the_energy_eV": {"straining_the_slab": 0.2, "straining_the_adsorbate": 0.19, "between_its_periodic_images_without_the_slab": -0.01, "joining_the_two_in_those_shapes": -1.9}, "rVV10's_term_within_the_whole_eV": -0.63, "bader_charges_e": {"net_on_the_adsorbate's_atoms": 0.08, "at_its_closest_bonds_before_and_after": {"surface H (which had bonds to 1 O)": [0.63, 0.67], "adsorbate O (which had bonds to 1 C and 1 Si)": [-1.42, -1.41]}}, "dipole_of_the_free_adsorbate_debye": 0.01, "shift_of_the_vacuum_level_on_adsorption_eV": -0.52, "other_relaxed_structures": [{"binding": "No atom of it is within bonding distance of the surface. It accepts 2 hydrogen bonds.", "energy_from_the_same_zero_eV": -1.38}], "structure": {"about": "In Å, from the slab's nearest atom, with z along the outward normal.", "cell_ang": [[12.048, 0.0, 0.0], [-0.184, 12.041, 0.0], [0.0, 0.0, 35.0]], "adsorbate": ["Si 2.34 -1.64 0.48", "C 5.56 -1.64 2.72", "C 4.38 -0.92 2.10", "O 3.43 -1.90 1.65", "H 6.05 -2.27 1.99", "H 5.23 -2.26 3.56", "H 6.28 -0.91 3.09", "H 4.71 -0.31 1.26", "H 3.89 -0.27 2.83", "C -0.69 -1.92 2.23", "C 0.44 -0.91 2.28", "O 1.06 -0.74 0.98", "H -1.18 -1.96 3.21", "H -1.44 -1.64 1.49", "H -0.32 -2.91 1.98", "H 0.07 0.08 2.56", "H 1.21 -1.21 2.99", "C 4.91 0.09 -1.81", "C 4.14 -1.15 -1.44", "O 2.92 -0.78 -0.75", "H 4.31 0.75 -2.43", "H 5.22 0.64 -0.92", "H 5.81 -0.19 -2.37", "H 3.85 -1.72 -2.34", "H 4.74 -1.81 -0.80", "C 2.41 -5.06 1.39", "C 2.55 -4.32 0.08", "O 1.76 -3.11 0.07", "H 1.36 -5.30 1.57", "H 2.98 -5.99 1.35", "H 2.79 -4.45 2.21", "H 3.60 -4.08 -0.13", "H 2.17 -4.93 -0.74"], "nearest_atoms_of_the_slab": ["H 0.00 0.00 0.00", "H 0.16 -3.61 -0.36", "O 7.33 -2.18 -2.82", "O 3.17 -5.35 -3.07", "O 7.50 -2.12 -0.17", "O -0.77 0.42 -0.46", "O 2.18 2.26 -2.62", "O 2.68 -7.46 -1.44", "O 4.34 2.10 -4.75", "O -0.71 -4.06 -0.46", "O 1.91 -0.35 -3.70", "O 2.16 -3.01 -4.10", "H -2.53 0.05 -0.41", "O 8.15 1.12 -3.15", "O 7.34 2.49 -0.96", "O 4.96 -6.28 -1.38", "Si 3.77 -6.70 -2.38", "O 6.42 -4.18 -1.36", "H 7.79 -1.20 -0.30", "Si 1.39 1.19 -3.57", "Si 7.60 -3.07 -1.46", "Si 8.46 1.55 -1.60", "O 8.59 0.20 -0.69", "Si 1.51 -1.62 -4.66", "Si 2.22 -4.65 -4.18", "H 7.26 3.43 -1.19", "Si 5.17 3.46 -4.42", "O 0.73 -5.18 -3.93"]}}, "orbital_levels_from_the_vacuum_eV": {"about": "A thin slab's edges differ from a thick crystal's, and may be those of either face. An empty level within 1.2 eV of the vacuum is left out.", "r²SCAN+rVV10": {"clean_slab_over_the_whole_zone": {"highest_filled": -8.15, "lowest_empty": -1.94}, "free_adsorbate": {"highest_filled": -6.66}, "with_the_adsorbate_on_the_mesh": {"highest_filled": -6.92, "lowest_empty": -1.37, "shares_of_those_on_the_adsorbate": [0.98, 0.06]}}, "HSE06": {"clean_slab_over_the_whole_zone": {"highest_filled": -9.09, "lowest_empty": -1.75}, "free_adsorbate": {"highest_filled": -7.52}, "with_the_adsorbate_on_the_mesh": {"highest_filled": -7.75, "shares_of_those_on_the_adsorbate": [0.98]}}}, "runs_below": "They are those on the slab with its adsorbate, and any that ran out of memory. The references' had like inputs, and are left out with their warnings. The first steps were stopped after six on purpose, which the DFT code can call a failure.", "run_times": ["run in the DFT code that needed more memory, 3 runs: 47 to 119 s each on 8 vCPUs (AMD EPYC, Intel Xeon).", "relaxations with a learned potential, and not DFT (134 atoms): 58 s on one shared H100.", "search for poses with the learned potential PET-MAD-S 1.6.0 and D3 (134 atoms): 2,546 s on 16 vCPUs (AMD EPYC).", "r²SCAN+rVV10 first steps from several poses in the DFT code, 3 runs (134 atoms): 222 to 697 s each on 8 vCPUs (AMD EPYC, Intel Xeon).", "r²SCAN+rVV10 relaxation, 2 runs (134 atoms): 272 to 974 s each on 8 vCPUs (AMD EPYC, Intel Xeon).", "r²SCAN+rVV10 single point, 2 runs (134 atoms): 73 to 166 s each on 16 vCPUs (AMD EPYC).", "rev-vdW-DF2 and RPBE single points (134 atoms): 58 s on 8 vCPUs (AMD EPYC).", "HSE06 single point (134 atoms): 17 s on one H200.", "ωB97M-V single point (134 atoms): 22 s on one H200."]}